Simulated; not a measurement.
{"formula": "Ca3(BO3)P", "space_group": "P6_3/mmc", "property": "Bader charges", "method": {"name": "r²SCAN, with Bader's analysis of the density", "program": "our DFT code", "known_error": "In our tests on over 100 crystals, our DFT code's and VASP's mean charges of an element differed by 0.01 e in the median, and by about 0.3 e at most, in perchlorates, where our DFT code's match a calculation with all the electrons."}, "notes": ["A Bader charge is not an oxidation state: in a salt it's usually smaller, and in an alloy it also counts how the atoms share the space.", "Our own script averages the atoms' charges, and gives any maximum of the density on a bond between two like atoms of a non-metal or metalloid to those atoms.", "The remaining notes are on the crystal's structure and ground state.", "The gap in r²SCAN is typically 20 to 30% too narrow, by our tests."], "values": {"mean_charges_e": {"Ca": 1.53, "B": 2.41, "P": -2.13, "O": -1.62}, "mean_basin_volumes_Å3": {"Ca": 13.5, "B": 1.6, "P": 45.2, "O": 14.7}}, "structure": {"cell": {"a": 5.052, "c": 11.87}, "sites": [["Ca", "2b", 0, 0, 0.25], ["Ca", "4f", "1/3", "2/3", 0.6029], ["B", "2c", "1/3", "2/3", 0.25], ["P", "2a", 0, 0, 0], ["O", "6h", 0.4895, 0.979, 0.25]], "relaxed_in": "r²SCAN", "starting_structure": "a calculated one, made by putting other elements into a structure from the Materials Project or the Crystallography Open Database and relaxing it with the learned potential PET-OMat"}, "ground_state": {"method": "r²SCAN", "program": "our DFT code", "energy_above_hull_meV_per_atom": 0, "magnetic_order": "none"}, "run_times": {"this_property": ["Our DFT code, r²SCAN single point with Bader charges (16 atoms, 256 k-points): 29 s on 4 vCPUs (AMD EPYC)."]}}